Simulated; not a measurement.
{"formula": "La3Rh2Sn4", "space_group": "C2/m", "property": "Mössbauer parameters", "of": {"nucleus": "119Sn"}, "method": {"name": "r²SCAN", "program": "dft", "known_error": "In our tests its isomer shifts missed 27 measured ones by 0.12 mm/s on average, and its splittings were typically a quarter off, and too large for tin(II)."}, "notes": ["The parameters are for atoms at rest. Velocities are for the γ ray of 23.87 keV. The splitting has the sign of eQVzz, for the excited level's tabulated quadrupole moment Q of −132 mb (Stone, IAEA, INDC(NDS)-0833, 2021). A site's number counts its element's sites in the structure's order.", "The isomer shift is against CaSnO₃ or SnO₂, from the density at the nucleus by a straight line that is fitted to the measured shifts of 27 sites. How well it ranks similar crystals hasn't been tested.", "Spin–orbit coupling is left out, which can move the gradients at and beside Sn. In our tests it moved some heavy elements' by next to nothing, and Bi's in Bi₂Se₃ by over half."], "structure": {"cell": {"a": 11.863, "b": 4.639, "c": 8.948, "beta": 106.4}, "sites": [["La", "2a", 0, 0, 0], ["La", "4i", 0.3731, 0, 0.3139], ["Rh", "4i", 0.3003, 0, 0.6197], ["Sn", "4i", 0.0958, 0, 0.3935], ["Sn", "4i", 0.2925, 0, 0.9194]], "relaxed_in": "r²SCAN", "starting_structure": "a calculated one from the Alexandria database"}, "values": {"sites": {"Sn1": {"isomer_shift_mm_per_s": 1.85, "quadrupole_splitting_mm_per_s": -1.33, "Vzz_1e21_V_per_m2": 15.3, "asymmetry": 0.57, "Vzz_axis": "at 70° to its shortest bond (to Rh)"}, "Sn2": {"isomer_shift_mm_per_s": 2.01, "quadrupole_splitting_mm_per_s": 1.66, "Vzz_1e21_V_per_m2": -19.9, "asymmetry": 0.1, "Vzz_axis": "at 52° to its shortest bond (to Rh)"}}, "mean_isomer_shift_mm_per_s": 1.93}, "ground_state": {"method": "r²SCAN", "program": "dft", "energy_above_hull_meV_per_atom": 30, "magnetic_order": "none"}, "notes_on_the_results": {"notes": ["By Löwdin's projections, Sn1's valence shell holds 1.38 s and 2.84 p electrons, of which the p orbital along the axis of Vzz holds 0.86 electrons, and the two across it 0.99 each on average; Sn2's valence shell holds 1.39 s and 2.84 p electrons, of which the p orbital along the axis of Vzz holds 1.11 electrons, and the two across it 0.86 each on average. These counts move charge from anions to cations, so they compare only between sites with like neighbours, and to about 0.03 electron. In our tests such counts followed large changes of a gradient, but not always those of about 10%. In a few test crystals an s electron was worth about +3.6 mm/s of shift, and a p electron −0.4."]}, "run_times": {"this_property": ["r²SCAN single point with electric field gradients, 2 runs (9 atoms): 21 s (810 k-points) and 43 s (1,728 k-points) on 16 vCPUs (AMD EPYC).", "r²SCAN single point (9 atoms, 450 k-points): 18 s on 16 vCPUs (AMD EPYC).", "Together these used 22 vCPU-minutes."]}}